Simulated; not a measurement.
{"material": "amorphous SiO₂/largely crystalline HfO₂ with an oxide layer of 50% Dy and 50% Ti", "family": "dipole layers between amorphous silica and largely crystalline hafnia", "design": {"dopant": "Dy", "codopant": "Ti", "share": 50}, "added_cations_1e14_per_cm2": {"Dy": 3.63, "Ti": 3.63}, "method": "Learned potentials made this structure. NEP89 quenched the two films, and PET-MAD relaxed them, and then, with every mass set to 25 u, melted the middle of the stack at 5000 K, held it at 3200 K for 4.5 ps, cooled it to 1400 K in 9 ps and then to 100 K, and relaxed it. r²SCAN in our DFT code at 500 eV (PAW, Γ point, dipole correction) then relaxed it for up to 12 steps, towards 0.12 eV/Å. Atoms tagged 0 stayed where the potentials put them, and those tagged 2 moved as one body. The undoped stacks' and crystalline oxides' values were calculated beforehand in our DFT code, with the same PAW files. A threshold shift is the vacuum step of a blank, which is the same stack with a layer of HfO₂, less this stack's. The learned potential is poor for open 4f shells, so it melted Y in place of Dy, and only the DFT relaxation tells the two apart. There Dy is trivalent, with its 4f electrons held in the core, so their levels are left out of the gap.", "check_against_measurements": "This method missed its check: for six elements, differences between mean shifts were 0.32 V off, where 0.25 was allowed and predicting no change gives 0.44. That supports a large change's direction, and not its size. The other quantities are unchecked. Measured with Dy alone, in other stacks: about −0.25 V from a 1 nm cap, of which an unknown share reached the interface (Van Elshocht et al., Journal of Vacuum Science and Technology B 27, 209, 2009). Measured with Ti alone, in other stacks: about +0.25 V for 1 nm of its oxide (Maeng et al., Applied Physics Letters 96, 082905, 2010).", "limits": "There is no silicon channel, gate metal or fixed charge, and the layer was put at the interface by hand. The potentials have no explicit long-range electrostatics. PET-MAD's energies favour large dipoles more than r²SCAN's do, so it probably exaggerates differences between layers. The slab's free faces can set its gap. The melt's height is fixed by an assumed volume for each oxide, which the added thickness mostly repeats.", "note": "This is one small glass. Its step scatters from glass to glass by 0.6 to 1.2 V, depending on the layer, so only the mean of many is a prediction. A state's shares are as our DFT code divides it among the atoms, and another division would give other shares.", "caution": "Some of these results are doubtful; see the notes after them.", "zero_of_the_shifts": "The blank only adds HfO₂ to HfO₂, which should shift nothing, yet its vacuum step lies 0.26 ± 0.05 V from that of the stack with no layer, for an unknown cause. So the zero of these shifts is unsure by about that much, and those from the blank were mostly more negative than the measured ones. This layer's mean shift is negative from the blank and positive from the stack with no layer, so the calculation doesn't show which way it moves a threshold.", "threshold_shift_of_all_cells_V": {"mean": -0.219, "standard_error": 0.068, "cells": 127, "mean_from_the_stack_with_no_layer": 0.053}, "r2SCAN": {"vacuum_step_hafnia_less_silica_eV": -1.108, "slab_gap_eV": 3.293, "highest_filled_state_shares": {"O": 0.94, "Si": 0.01, "Hf": 0.03, "Dy": 0.02, "Ti": 0.0}, "lowest_empty_state_shares": {"O": 0.2, "Si": 0.0, "Hf": 0.05, "Dy": 0.01, "Ti": 0.73}, "threshold_shift_V": 0.006, "largest_force_left_eV_per_angstrom": 0.305, "dopants": {"Dy": {"effective_coordination_number": 5.16, "oxygen_bond_angstrom": 2.24, "share_of_its_oxygens_on_Si": 0.3, "share_of_its_oxygens_on_Hf": 0.7}, "Ti": {"effective_coordination_number": 4.69, "oxygen_bond_angstrom": 1.903, "share_of_its_oxygens_on_Si": 0.26, "share_of_its_oxygens_on_Hf": 0.68}}, "Si_O_Si_bridges": 42, "oxygens_on_one_Si": 12, "O_O_bonds": 0}, "structure_from_the_learned_potentials": {"cell_angstrom": [10.5, 10.5, 29.0], "elements": "O Si O Si O O Si Si O Si O Si O O O O Si O O O O Si Si O O O Si O O O O O Si O O O O Si O O O O Si O O Si Si Si O O O Si O O Si O O O O O O Si Si O O O O O Si Si Si Si O O O O O Hf O Hf O Hf O O O O Hf O O O Hf O O O Hf Hf O O O O O Hf O O O Hf O O O O O Hf Hf Hf Hf Hf Hf O O Hf O O O O Hf Hf O Hf O O Hf O Hf O O O O Hf Hf Hf O O O O Dy O O O Ti O O O Ti Dy O O O O O O Dy O Dy Ti O Ti", "tags": "1100011110000011101010000110011010101000100101000000110010011111111111001212111211112212122112111112212212221221121221222122121222221111221212111111111111111111111111", "positions_angstrom": [[4.825, 1.602, 10.782], [2.062, 1.033, 13.523], [5.775, 4.204, 5.557], [0.482, 7.724, 6.2], [7.397, 4.171, 7.567], [2.901, 3.438, 9.928], [5.458, 0.038, 10.78], [0.422, 9.38, 11.967], [9.088, 5.733, 12.352], [7.151, 4.893, 6.12], [1.87, 5.605, 8.435], [2.647, 4.184, 8.446], [4.549, 8.046, 6.458], [10.038, 4.964, 7.432], [7.23, 2.59, 9.66], [7.423, 5.336, 10.255], [6.394, 6.534, 9.842], [0.224, 9.252, 5.656], [1.409, 9.224, 10.639], [6.677, 8.81, 7.571], [8.079, 1.724, 11.921], [1.114, 0.074, 6.108], [10.056, 5.0, 5.8], [2.691, 8.866, 8.361], [0.391, 0.531, 7.476], [2.9, 6.007, 12.057], [3.193, 1.996, 10.663], [0.072, 7.45, 7.776], [1.223, 1.496, 5.327], [10.09, 5.987, 9.917], [7.409, 10.401, 18.044], [8.544, 4.627, 5.296], [2.688, 9.707, 9.777], [0.797, 4.043, 5.32], [4.184, 9.549, 10.478], [3.434, 2.932, 5.611], [6.669, 10.237, 9.724], [5.918, 7.465, 7.089], [4.088, 4.281, 7.71], [10.306, 6.548, 5.318], [4.491, 7.867, 13.163], [8.363, 1.619, 7.662], [0.286, 5.98, 8.456], [9.376, 3.669, 10.747], [2.669, 10.062, 6.162], [8.891, 5.18, 13.919], [9.507, 0.617, 8.284], [7.537, 9.067, 8.916], [5.611, 6.534, 8.381], [2.092, 7.518, 6.148], [8.942, 9.605, 8.389], [4.738, 3.371, 6.514], [8.942, 6.421, 14.951], [9.663, 1.279, 9.765], [7.131, 2.637, 8.051], [1.788, 3.089, 7.573], [1.686, 4.693, 16.038], [5.706, 2.26, 7.284], [6.842, 6.506, 6.152], [10.301, 4.365, 14.085], [7.482, 7.763, 9.843], [8.604, 2.263, 10.519], [5.955, 5.246, 14.584], [5.258, 6.642, 10.956], [7.4, 4.455, 14.018], [6.139, 10.49, 12.264], [0.879, 0.202, 12.807], [2.551, 0.845, 9.701], [4.403, 6.463, 12.331], [8.952, 5.219, 10.802], [1.808, 2.898, 5.936], [3.081, 8.616, 6.796], [1.417, 2.057, 14.627], [2.044, 8.977, 23.7], [3.428, 5.668, 17.907], [5.544, 8.975, 23.696], [0.548, 8.032, 12.79], [4.007, 8.782, 14.825], [3.678, 0.134, 18.116], [3.795, 2.578, 23.262], [3.656, 2.915, 18.022], [2.062, 9.43, 18.373], [0.706, 2.671, 17.639], [2.468, 7.274, 14.839], [3.797, 4.047, 21.871], [7.296, 4.046, 21.88], [3.857, 1.561, 19.572], [2.053, 6.534, 23.645], [0.843, 7.774, 17.667], [0.294, 4.05, 21.884], [7.294, 2.573, 23.267], [9.129, 7.966, 19.352], [5.566, 0.15, 19.99], [9.044, 6.533, 23.652], [3.868, 6.642, 19.683], [0.271, 1.469, 19.509], [1.974, 0.146, 20.042], [0.271, 10.418, 18.13], [2.043, 5.38, 20.064], [2.048, 3.726, 23.692], [7.298, 1.321, 21.681], [6.772, 0.854, 15.919], [3.802, 6.576, 21.686], [0.287, 1.324, 21.686], [0.294, 5.279, 18.16], [5.547, 5.165, 22.168], [0.292, 9.296, 21.886], [7.297, 6.574, 21.69], [3.437, 8.316, 16.988], [3.793, 9.296, 21.88], [9.042, 3.725, 23.7], [7.717, 7.858, 15.633], [2.134, 6.654, 16.669], [3.796, 7.827, 23.273], [0.289, 6.735, 19.572], [0.294, 7.829, 23.28], [9.044, 5.166, 22.176], [2.252, 7.949, 19.716], [5.546, 1.282, 23.632], [7.294, 7.826, 23.276], [3.793, 1.321, 21.68], [6.814, 2.19, 17.45], [7.296, 9.293, 21.882], [5.546, 6.532, 23.646], [2.051, 3.984, 18.429], [0.293, 2.578, 23.27], [5.6, 2.637, 19.72], [5.545, 10.409, 22.163], [0.296, 6.576, 21.694], [9.042, 8.977, 23.704], [2.043, 10.413, 22.169], [5.542, 3.724, 23.693], [7.295, 6.601, 19.416], [9.05, 0.231, 19.998], [9.096, 5.515, 20.046], [9.019, 2.693, 19.26], [2.042, 1.286, 23.637], [9.043, 10.413, 22.17], [7.205, 1.449, 19.46], [2.047, 5.166, 22.17], [5.768, 9.504, 15.822], [9.04, 1.283, 23.643], [5.454, 7.826, 19.661], [5.551, 5.369, 19.909], [1.24, 6.191, 13.288], [5.425, 1.696, 14.879], [1.956, 2.65, 19.918], [9.011, 9.181, 16.484], [8.01, 10.28, 12.839], [7.89, 1.062, 14.285], [6.121, 6.771, 15.046], [7.576, 5.036, 18.079], [9.074, 9.478, 18.233], [5.477, 9.265, 18.119], [2.753, 1.911, 12.252], [5.128, 5.205, 13.162], [9.294, 3.658, 16.365], [7.827, 8.923, 13.926], [7.096, 7.643, 17.652], [9.337, 9.692, 11.697], [5.554, 3.984, 17.819], [3.07, 10.411, 14.209], [6.272, 2.325, 13.106], [9.191, 4.163, 18.102], [5.337, 4.359, 15.714], [0.521, 3.336, 15.67]]}, "structure_after_r2SCAN": {"cell_angstrom": [10.5, 10.5, 29.0], "elements": "O Si O Si O O Si Si O Si O Si O O O O Si O O O O Si Si O O O Si O O O O O Si O O O O Si O O O O Si O O Si Si Si O O O Si O O Si O O O O O O Si Si O O O O O Si Si Si Si O O O O O Hf O Hf O Hf O O O O Hf O O O Hf O O O Hf Hf O O O O O Hf O O O Hf O O O O O Hf Hf Hf Hf Hf Hf O O Hf O O O O Hf Hf O Hf O O Hf O Hf O O O O Hf Hf Hf O O O O Dy O O O Ti O O O Ti Dy O O O O O O Dy O Dy Ti O Ti", "tags": "1100011110000011101010000110011010101000100101000000110010011111111111001212111211112212122112111112212212221221121221222122121222221111221212111111111111111111111111", "positions_angstrom": [[4.794, 1.566, 10.638], [1.987, 0.865, 13.309], [5.775, 4.204, 5.557], [0.482, 7.724, 6.2], [7.397, 4.171, 7.567], [2.882, 3.425, 9.912], [5.39, 0.016, 10.742], [0.307, 9.319, 11.779], [9.127, 5.723, 12.263], [7.151, 4.893, 6.12], [1.87, 5.605, 8.435], [2.647, 4.184, 8.446], [4.549, 8.046, 6.458], [10.038, 4.964, 7.432], [7.211, 2.576, 9.65], [7.462, 5.29, 10.153], [6.46, 6.515, 9.785], [0.224, 9.252, 5.656], [1.32, 9.153, 10.491], [6.677, 8.81, 7.571], [7.976, 1.624, 11.891], [1.114, 0.074, 6.108], [10.056, 5.0, 5.8], [2.691, 8.866, 8.361], [0.391, 0.531, 7.476], [2.906, 6.023, 11.706], [3.179, 1.957, 10.578], [0.072, 7.45, 7.776], [1.223, 1.496, 5.327], [10.147, 5.921, 9.936], [7.07, 10.071, 17.88], [8.544, 4.627, 5.296], [2.64, 9.697, 9.747], [0.797, 4.043, 5.32], [4.108, 9.53, 10.484], [3.434, 2.932, 5.611], [6.636, 10.187, 9.735], [5.918, 7.465, 7.089], [4.088, 4.281, 7.71], [10.306, 6.548, 5.318], [4.524, 7.716, 13.068], [8.363, 1.619, 7.662], [0.286, 5.98, 8.456], [9.355, 3.601, 10.773], [2.669, 10.062, 6.162], [8.902, 5.062, 13.784], [9.507, 0.617, 8.284], [7.537, 9.067, 8.916], [5.611, 6.534, 8.381], [2.092, 7.518, 6.148], [8.942, 9.605, 8.389], [4.738, 3.371, 6.514], [8.846, 6.269, 14.838], [9.643, 1.26, 9.772], [7.131, 2.637, 8.051], [1.788, 3.089, 7.573], [1.593, 4.251, 15.936], [5.706, 2.26, 7.284], [6.842, 6.506, 6.152], [10.308, 4.259, 13.923], [7.56, 7.722, 9.779], [8.552, 2.206, 10.535], [5.94, 4.95, 14.295], [5.362, 6.662, 10.903], [7.422, 4.333, 13.714], [6.017, 10.442, 12.238], [0.758, 0.173, 12.547], [2.488, 0.825, 9.633], [4.391, 6.377, 12.152], [8.953, 5.151, 10.748], [1.808, 2.898, 5.936], [3.081, 8.616, 6.796], [1.332, 1.827, 14.434], [1.848, 8.498, 23.344], [3.406, 5.208, 17.518], [5.348, 8.496, 23.34], [0.473, 8.012, 12.657], [3.874, 8.599, 14.64], [3.415, -0.301, 17.77], [3.599, 2.098, 22.906], [3.485, 2.462, 17.648], [1.831, 8.938, 18.034], [0.543, 2.133, 17.261], [2.392, 6.905, 14.457], [3.601, 3.568, 21.515], [7.101, 3.567, 21.524], [3.636, 1.11, 19.22], [1.857, 6.055, 23.288], [0.732, 7.156, 17.282], [0.098, 3.571, 21.527], [7.098, 2.094, 22.91], [9.08, 7.525, 19.126], [5.301, -0.273, 19.685], [8.848, 6.054, 23.295], [3.72, 6.13, 19.327], [0.099, 0.975, 19.122], [1.76, -0.346, 19.687], [0.029, 9.848, 17.804], [1.898, 4.899, 19.671], [1.852, 3.247, 23.336], [7.102, 0.842, 21.324], [6.952, 0.38, 15.854], [3.607, 6.096, 21.33], [0.091, 0.845, 21.329], [-0.019, 4.653, 17.941], [5.351, 4.685, 21.812], [0.096, 8.816, 21.53], [7.101, 6.094, 21.333], [3.298, 7.937, 16.648], [3.597, 8.816, 21.523], [8.846, 3.245, 23.344], [7.512, 7.674, 15.345], [2.13, 6.227, 16.258], [3.6, 7.347, 22.916], [0.125, 6.209, 19.209], [0.098, 7.35, 22.923], [8.848, 4.686, 21.82], [2.107, 7.464, 19.347], [5.35, 0.802, 23.276], [7.099, 7.346, 22.92], [3.597, 0.841, 21.324], [6.966, 1.947, 17.2], [7.101, 8.814, 21.526], [5.35, 6.052, 23.289], [1.874, 3.519, 18.046], [0.097, 2.098, 22.914], [5.394, 2.21, 19.302], [5.35, 9.93, 21.807], [0.101, 6.097, 21.338], [8.846, 8.498, 23.348], [1.847, 9.934, 21.813], [5.346, 3.244, 23.336], [7.145, 6.179, 19.13], [8.833, -0.275, 19.626], [8.834, 5.042, 19.717], [8.883, 2.248, 19.034], [1.847, 0.806, 23.28], [8.847, 9.934, 21.814], [7.027, 1.113, 19.205], [1.852, 4.687, 21.814], [5.706, 9.026, 15.615], [8.845, 0.803, 23.287], [5.296, 7.331, 19.244], [5.379, 4.892, 19.603], [1.137, 6.098, 12.806], [5.437, 1.081, 14.938], [1.759, 2.161, 19.537], [8.544, 9.291, 16.13], [7.914, 10.141, 12.67], [7.926, 0.819, 14.173], [6.006, 6.334, 15.082], [7.306, 4.73, 17.705], [8.694, 9.013, 18.001], [5.221, 8.889, 17.846], [2.754, 1.811, 12.164], [5.048, 5.076, 12.939], [9.099, 3.287, 16.04], [7.647, 8.658, 13.601], [7.263, 7.525, 17.492], [9.222, 9.583, 11.487], [5.379, 3.513, 17.391], [2.934, 10.198, 13.967], [6.199, 2.109, 13.321], [8.853, 3.69, 17.794], [5.421, 3.713, 15.136], [0.354, 2.996, 15.442]]}, "notes_on_the_results": {"known_limit": "Where our DFT code holds a lanthanide's 4f shell in the core, it uses pslibrary's PAW files with an added f projector. That projector was set by agreement with VASP, so a repeat in VASP isn't wholly independent. "}, "run_times": ["melt and quench of 2 cells with the learned potential PET-MAD, 64 runs (166 atoms): 2,446 to 5,198 s each on 4 vCPUs (AMD EPYC, Intel Xeon).", "r²SCAN relaxation in our DFT code, 127 runs (166 atoms): 114 to 1,018 s each on 16 vCPUs (AMD EPYC, Intel Xeon).", "HSE06 single point in our DFT code, 4 runs (166 atoms): 541 to 1,932 s each on 16 vCPUs (AMD EPYC, Intel Xeon)."]}